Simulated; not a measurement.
{"formula": "Sc4SeS5", "space_group": "C2/m", "property": "point defect", "of": {"defect": "interstitial Se"}, "method": {"name": "HSE06 supercell at one k-point, with the atoms held where r²SCAN left them after a search in PBEsol, and corrected for its size", "program": "VASP 6.6.1, with our DFT code for the band gap and the permittivities, and pydefect 0.10.1 for the correction"}, "notes": ["VASP then ran HSE06 on one of the defect's structures and on the perfect cell, with the atoms held. Those are the states that were stable in r²SCAN or might become so, and the hybrid hasn't tested any other charge. The valence-band top is the perfect cell's highest level, moved by r²SCAN's step from its k-point to the true top, and the gap of 1.0 eV is HSE06's by our DFT code.", "Only its likeliest places were calculated, so a lower one may have been missed. Only the nearest neighbours are listed, so longer bonds may be left out."], "caution": "Some of these results are doubtful; see the notes after them.", "structure": {"cell": {"a": 16.132, "b": 3.732, "c": 7.65, "beta": 105.49}, "sites": [["Sc", "4i", 0.1809, 0, 0.1175], ["Sc", "4i", 0.495, 0, 0.7297], ["Se", "2a", 0, 0, 0], ["S", "2c", 0, 0, 0.5], ["S", "4i", 0.3386, 0, 0.1343], ["S", "4i", 0.3379, 0, 0.674]], "relaxed_in": "r²SCAN", "starting_structure": "a calculated one from the Alexandria database"}, "values": {"host_band_gap_eV": 0.99, "stable_charges": [0], "further_charges_may_be_stable": true, "transition_levels": []}, "ground_state": {"method": "r²SCAN", "program": "our DFT code", "energy_above_hull_meV_per_atom": 95, "magnetic_order": "none"}, "notes_on_the_results": {"notes": ["Charges from 0 to −2 were calculated, in a supercell of 50 atoms whose images lie 9.8 Å apart. There, at one mean-value k-point, away from Γ, VASP relaxed eleven defect structures with PBEsol, and then, with r²SCAN, the best at each charge that the defect held. A relaxation stops, often at its first step in the second functional, once it is predicted to gain under 4 meV more in the first or 8 meV in the second, and that gain is counted. One that runs out of steps may have up to 50 meV left. The size correction (after Kumagai and Oba) uses a static permittivity of 14 to 21 by axis, from our DFT code's perturbation theory with r²SCAN. That functional gives this crystal a direct gap of only 0.44 eV, so the permittivity is a rough one, from a coarse k-mesh that avoids the points of high symmetry.", "The defect is neutral at every Fermi level, with no level found in the gap. No positive state was found to be stable in the gap. No negative state was found to be stable in the gap.", "Counting from the valence-band top, the study from r²SCAN's energies, in the same gap, has no level in the gap.", "At a charge of 0, it has 2 S at 2.29 to 2.72 Å and 3 Sc at 2.55 to 2.79 Å, and one S atom has moved 1.0 Å away from it.", "No run was made at a positive charge, since the search stops where PBEsol shows no level of the defect's own for more holes, so such a state isn't ruled out.", "The remaining notes are on the crystal's structure and ground state.", "In r²SCAN, a gap as narrow as this crystal's is often half the real one, or less."], "on_the_method": {"known_error": "This sort of defect wasn't checked systematically, but donors' levels deeper than 0.1 eV were 0.3 eV from measured ones on average, and anion vacancies' 0.5 eV."}}, "run_times": {"this_property": ["Our DFT code, r²SCAN single point (10 atoms, 36 k-points): 7 s on 4 vCPUs (AMD EPYC).", "Our DFT code, HSE06 single point with band energies (10 atoms, 80 k-points, bands at 2 k-points): 2.3 min on 16 vCPUs (AMD EPYC).", "Our DFT code, r²SCAN single point with band energies (10 atoms, 96 k-points, bands at 4 k-points): 12 s on 4 vCPUs (AMD EPYC).", "Our DFT code, r²SCAN DFPT permittivity and Born charges with their ground state (10 atoms, 36 k-points): 82 s on 16 vCPUs (AMD EPYC).", "Our DFT code, r²SCAN DFPT Γ-point phonons with their ground state (10 atoms, 36 k-points): 5.0 min on 16 vCPUs (AMD EPYC).", "pydefect, finite-size charge corrections, 3 runs: 2 to 3 s each on 4 vCPUs (AMD EPYC), summing to 8 s.", "Its runs, timed or not, include those on the perfect crystal, and the semilocal search for the defect's structures."]}}